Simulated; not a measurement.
{"formula": "TlUSbO6", "space_group": "Imma", "property": "Mössbauer parameters", "of": {"nucleus": "121Sb"}, "method": {"name": "r²SCAN", "program": "dft", "known_error": "In our tests its isomer shifts missed 16 measured ones by 0.5 mm/s on average, and its quadrupole couplings missed 83 measured ones of various elements, three of them Sb's, by 10% in the median."}, "notes": ["The parameters are for atoms at rest. Velocities are for the γ ray of 37.13 keV. The coupling is eQVzz, for the ground level's tabulated quadrupole moment Q of −543 mb (Stone, IAEA, INDC(NDS)-0833, 2021).", "The isomer shift is against InSb, from the density at the nucleus by a straight line that is fitted to the measured shifts of 16 sites. In our tests that line put InSb itself at +0.47 mm/s, and not at zero. How well it ranks similar crystals hasn't been tested.", "Spin–orbit coupling is left out, which can move the gradients at and beside Tl, U and Sb. In our tests it moved some heavy elements' by next to nothing, and Bi's in Bi₂Se₃ by over half.", "Where the asymmetry is near 1, the signs and Vzz's axis say little.", "The remaining notes are on the crystal's structure and ground state.", "Where empty 5f levels set the gap, that in r²SCAN can be far narrower than a hybrid functional's, and we haven't tested it against measurement.", "With spin–orbit coupling a gap in r²SCAN is usually too narrow, so it needn't be nearer the real one than the gap without."], "values": {"sites": {"Sb": {"isomer_shift_mm_per_s": 8.37, "quadrupole_coupling_mm_per_s": 0.95, "Vzz_1e21_V_per_m2": -2.16, "asymmetry": 0.82, "Vzz_axis": "at 19° to its shortest bond (to O)"}}}, "structure": {"cell": {"a": 7.35, "b": 7.9, "c": 10.759}, "sites": [["Tl", "4e", 0, 0.25, 0.5582], ["U", "4a", 0, 0, 0], ["Sb", "4c", 0.25, 0.25, 0.25], ["O", "4e", 0, 0.25, 0.3157], ["O", "4e", 0, 0.25, 0.9344], ["O", "16j", 0.1982, 0.0729, 0.1242]], "relaxed_in": "r²SCAN", "starting_structure": "a calculated one from the Alexandria database"}, "ground_state": {"method": "r²SCAN", "program": "dft", "energy_above_hull_meV_per_atom": 12, "magnetic_order": "none"}, "notes_on_the_results": {"notes": ["By Löwdin's projections, Sb's valence shell holds 0.97 s and 1.73 p electrons, of which the p orbital along the axis of Vzz holds 0.58 electrons, and the two across it 0.58 each on average. These counts move charge from anions to cations, so they compare only between sites with like neighbours, and to about 0.03 electron. In our tests an imbalance of under 0.2 electron followed the gradient poorly. In a few test crystals an s electron was worth about −19 mm/s of shift, and a p electron +1."]}, "run_times": {"this_property": ["r²SCAN single point with electric field gradients (18 atoms, 5×5×5 k-mesh): 45 s on 4 vCPUs (Intel Xeon).", "r²SCAN single point (18 atoms, 5×5×5 k-mesh): 43 s on 4 vCPUs (Intel Xeon).", "Together these used 5.9 vCPU-minutes."]}}